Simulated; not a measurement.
{"formula": "CaMo0.5Se0.5O4", "space_group": "I4_1/a", "property": "random alloy", "of": {"alloy": "CaMo1-xSexO4", "x": 0.5}, "method": {"name": "r²SCAN on a special quasirandom cell of 120 atoms, at 0 K and without the entropy of mixing; the gap is HSE06's without spin–orbit coupling, self-consistent on one k-point, plus what a dense mesh adds in the end members, and with degenerate band edges averaged", "program": "The DFT code, and icet 4.0 for the arrangement"}, "notes": ["In our tests two codes' mixing energies differed by up to 1.3 meV per atom, which here would be 0.03 eV in the interaction parameter.", "The distances are means over each shared site's 4 nearest atoms.", "The formation energy is relative to fcc Ca, bcc Mo, trigonal Se and O₂ molecules."], "caution": "Some of these results are doubtful; see the notes after them.", "structure": {"origin_choice": 2, "cell": {"a": 5.146, "c": 11.497}, "sites": [["Ca", "4a", 0, 0.25, 0.125], [{"Mo": 0.5, "Se": 0.5}, "4b", 0, 0.25, 0.625], ["O", "16f", 0.1412, 0.0081, 0.7054]], "relaxed_in": "r²SCAN", "starting_structure": "one between the relaxed CaMoO4 and CaSeO4, both begun in the structure of CaMoO4, which is a measured one from the Crystallography Open Database"}, "values": {"band_gap_eV": 5.17, "band_gap_with_spin_orbit_eV": 5.17, "gap_type": null, "bowing_at_this_x_eV": null, "end_members_gaps_in_this_structure_eV": {"CaMoO4": 4.88, "CaSeO4": 5.78}, "mixing_energy_meV_per_atom": 0.0, "interaction_parameter_eV_per_shared_site": 0.001, "formation_energy_eV_per_atom": -2.285, "density_g_per_cm3": 4.18, "volume_Å3_per_atom": 12.69, "volume_above_vegards_law_percent": 0.1, "mean_nearest_neighbour_distances_Å": {"Mo–O": 1.77, "Se–O": 1.65}}, "ground_state": {"method": "r²SCAN", "program": "dft", "energy_above_hull_meV_per_atom": 0}, "notes_on_the_results": {"notes": ["The conduction bottom has only 42% of its weight at Γ, unlike an end member's, so the gap counts as neither direct nor indirect. It may be narrower in a larger cell.", "The bowing has no value, since a band edge is unlike the end members'. Taken as they stand, the gaps would give 0.74 eV.", "The structure is the supercell's average, in CaMoO4's symmetry, and the atoms lie up to 0.13 Å from its sites. A learned potential took the relaxation's first steps, and DFT finished it."], "on_the_method": {"known_error": "In our tests on 35 oxides of early transition metals to which it gave over 4 eV, HSE06's gap was always wider than the measured one, mostly an edge of absorption, by 1.0 eV on average."}}, "run_times": {"this_property": ["r²SCAN single point, 2 runs (12 atoms): 5 s (75 k-points, spin-polarised) and 6 s (245 k-points) on 4 vCPUs.", "r²SCAN relaxation (12 atoms, 75 k-points, 5 steps): 3 s on one H100 GPU.", "r²SCAN single point with band energies, 2 runs (12 atoms, 75 k-points): 3 s (bands at 3 k-points) and 7 s (bands at 80 k-points) on 4 vCPUs (AMD EPYC).", "The learned potential PET-MAD, first guess at the structure, which DFT may not use (12 atoms): 7 s on 4 vCPUs (AMD EPYC).", "r²SCAN single point, 4 runs (12 atoms): from 6 s (75 k-points, spin-polarised) to 15 s (256 k-points) on 4 vCPUs, summing to 37 s.", "r²SCAN relaxation (12 atoms, 75 k-points, 5 steps): 9 s on 4 vCPUs (Intel Xeon).", "r²SCAN relaxation (120 atoms, 2×2×2 k-mesh, 4 steps): 76 s on 16 vCPUs (Intel Xeon).", "r²SCAN single point with band energies, 4 runs (12 atoms): from 4 s (10 k-points, bands at 2 k-points) to 13 s (75 k-points, bands at 81 k-points) on 4 vCPUs (Intel Xeon), summing to 27 s.", "r²SCAN single point with band energies (120 atoms, 1 k-point, bands at 5 k-points): 52 s on 16 vCPUs (Intel Xeon).", "The learned potential PET-MAD, relaxations of the shaken end members, with the choice of their supercell (120 atoms): 44 s on 4 vCPUs (AMD EPYC).", "HSE06 single point with band energies, 4 runs (12 atoms, bands at 2 k-points): from 7 s (32 k-points) to 19 s (10 k-points) on 16 vCPUs (Intel Xeon), summing to 51 s.", "icet and the learned potential PET-MAD, search for a special quasirandom structure, and its relaxation to start DFT from (120 atoms): 61 s on 4 vCPUs (AMD EPYC).", "r²SCAN+SOC single point with band energies, 2 runs (12 atoms, 10 k-points, bands at 2 k-points): 8 s each on 4 vCPUs (Intel Xeon).", "HSE06 single point with unfolded bands (120 atoms, 1 k-point, bands at 2 k-points): 19 min on 16 vCPUs (Intel Xeon).", "Together these used 6.0 vCPU-hours and 3 s of an H100.", "Its runs, timed or not, include those on its pure end members."]}}